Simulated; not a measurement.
{"material": "amorphous Ca₀.₉Si₀.₁O₁.₁ on 4H-SiC", "family": "amorphous insulators on GaN and silicon carbide", "design": {"channel": "4H-SiC", "host": "Ca", "guest": "Si", "share": 0.1, "nitrogen": 0}, "what": "one cell of amorphous Ca₀.₉Si₀.₁O₁.₁", "formula": "Ca48O58Si5", "method": "Quenched from the melt with the learned potential PET-MAD, which also gave the vibrations, and relaxed with its cell in r²SCAN (our DFT code). The gap with vibrations is from one snapshot, so its difference from the gap at rest is noisy. A gap is at Γ. It passes over one filled level for every 20 anions, and up to as many empty ones that are spread over fewer than ten atoms. The optical permittivity is from r²SCAN in VASP.", "check_against_measurements": {"summary": "Barriers for holes were compared with 18 photoemission values from three groups, mostly of simple oxides on GaN. A change of insulator within one group's values was 0.63 eV off, against 1.03 eV for predicting no change, but among the metal oxides alone it was hardly better than predicting no change. Barriers for electrons failed the same check (1.6 eV off, no better than no change), and oxynitrides, the interface's own dipole and the other properties are unchecked.", "properties": {"barrier for holes": {"bar": "missed, with an error in a change of 0.63 eV, where 0.5 was allowed and predicting no change gives 1.03", "least_change_taken_as_resolved": "0.65 eV"}}, "failed": {"barrier for electrons": "an error in a change of 1.63 eV, against a bar of 0.50 and 1.60 for predicting no change"}}, "known_limit": "Against 12 measured cases on GaN and SiC, ten of this method's conduction edges were within about 0.8 eV, as often high as low. MgO's was about 3 eV too low, and that of an oxide of Al and Ti 1.5 eV too high. So a change in the barrier for electrons between insulators was no better than predicting none.", "caveats": ["By our own rule, a cell is partly crystallised if its cations' strongest Bragg peak is over half a perfect crystal's. Glassy ones have 0.15 to 0.4 of it, and some lie between.", "The hybrid's gaps of these glasses can miss those of real films by about 2 eV either way. Silica's is 9.9 eV against a measured 8.9 (Afanas'ev and Stesmans, 2000), and MgO's barriers on GaN are 2.3 eV for holes and 0.1 for electrons, against a measured 1.2 and 2.8 (Supardan and colleagues, 2019)."], "quench_ps": 13.8, "partly_crystallised": false, "gap_ev": {"r2scan": 3.189, "hse06": 4.136, "dielectric_dependent_pbe0": 5.498, "dielectric_dependent_pbe0_with_vibrations": 5.201}, "cations": {"Ca": {"anions_around": 5.188, "median_bond_angstrom": 2.344}, "Si": {"anions_around": 4.0, "median_bond_angstrom": 1.634}}, "largest_force_left_ev_angstrom": 0.036, "structure_from_learned_potential": {"lattice_angstrom": [[12.166, 0.0, 0.0], [0.0, 12.166, 0.0], [0.0, 0.0, 12.166]], "sites_fractional": [["O", 0.1587, 0.679, 0.4767], ["O", 0.4214, 0.2392, 0.824], ["Si", 0.6177, 0.9127, 0.7695], ["O", 0.3043, 0.4761, 0.2544], ["Ca", 0.7828, 0.1653, 0.4715], ["Ca", 0.2882, 0.0238, 0.4972], ["Ca", 0.2718, 0.3335, 0.7733], ["Ca", 0.9396, 0.7874, 0.8414], ["O", 0.1664, 0.1968, 0.8626], ["Ca", 0.6439, 0.2722, 0.241], ["O", 0.9647, 0.1561, 0.4179], ["Ca", 0.9772, 0.2247, 0.8293], ["Ca", 0.0128, 0.2934, 0.5375], ["O", 0.7496, 0.6738, 0.1679], ["O", 0.2791, 0.7339, 0.7946], ["Ca", 0.1404, 0.566, 0.2627], ["Ca", 0.5481, 0.8069, 0.248], ["O", 0.4255, 0.9166, 0.3749], ["O", 0.2225, 0.641, 0.0279], ["Ca", 0.518, 0.8977, 0.9871], ["O", 0.3493, 0.9599, 0.8969], ["Ca", 0.299, 0.9119, 0.2323], ["Si", 0.7476, 0.4806, 0.8642], ["Ca", 0.0107, 0.5648, 0.5096], ["O", 0.8, 0.9857, 0.5327], ["O", 0.6225, 0.5138, 0.8236], ["Ca", 0.1454, 0.7506, 0.6589], ["Ca", 0.2771, 0.5352, 0.591], ["O", 0.3833, 0.4756, 0.7427], ["O", 0.7955, 0.3733, 0.2313], ["O", 0.4534, 0.1215, 0.5224], ["O", 0.4836, 0.3074, 0.3197], ["O", 0.6496, 0.6891, 0.6317], ["Ca", 0.1163, 0.3086, 0.0337], ["O", 0.9724, 0.8125, 0.6547], ["O", 0.6061, 0.4614, 0.4988], ["O", 0.6871, 0.8843, 0.1356], ["O", 0.4121, 0.8284, 0.1166], ["O", 0.996, 0.684, 0.2197], ["Ca", 0.8409, 0.7377, 0.3091], ["Ca", 0.9592, 0.313, 0.2944], ["Ca", 0.7987, 0.7912, 0.5831], ["Ca", 0.3238, 0.7512, 0.4289], ["Ca", 0.2426, 0.8196, 0.9551], ["O", 0.8463, 0.7819, 0.0089], ["O", 0.937, 0.9083, 0.2622], ["O", 0.2245, 0.9408, 0.6491], ["O", 0.3312, 0.3793, 0.51], ["Ca", 0.4128, 0.3669, 0.1431], ["O", 0.763, 0.502, 0.9956], ["Ca", 0.5312, 0.5481, 0.6533], ["Ca", 0.776, 0.364, 0.6536], ["Ca", 0.5232, 0.3747, 0.9019], ["O", 0.0712, 0.8828, 0.925], ["O", 0.1163, 0.2303, 0.2177], ["O", 0.7566, 0.3487, 0.8459], ["O", 0.96, 0.3481, 0.699], ["Ca", 0.241, 0.3348, 0.3598], ["Ca", 0.7892, 0.0548, 0.7071], ["O", 0.1086, 0.5595, 0.6624], ["Ca", 0.5276, 0.1325, 0.711], ["Ca", 0.7649, 0.9686, 0.2881], ["Ca", 0.0831, 0.7923, 0.3518], ["O", 0.172, 0.4613, 0.9086], ["O", 0.0746, 0.4215, 0.3963], ["O", 0.8477, 0.3443, 0.4825], ["Ca", 0.7824, 0.3193, 0.0369], ["O", 0.7452, 0.8684, 0.7571], ["O", 0.1839, 0.0331, 0.1471], ["O", 0.2972, 0.2212, 0.1014], ["Ca", 0.9047, 0.5842, 0.0886], ["Ca", 0.6106, 0.5566, 0.0969], ["O", 0.5399, 0.8191, 0.8226], ["O", 0.0223, 0.6222, 0.9408], ["Ca", 0.3253, 0.1319, 0.9368], ["O", 0.6841, 0.2016, 0.6311], ["O", 0.6559, 0.1082, 0.3384], ["Si", 0.7304, 0.7714, 0.0754], ["Ca", 0.1287, 0.0121, 0.7968], ["Ca", 0.0081, 0.499, 0.7908], ["Ca", 0.0007, 0.8396, 0.0973], ["Ca", 0.4462, 0.4933, 0.3787], ["Ca", 0.7624, 0.4701, 0.3943], ["Ca", 0.4996, 0.3008, 0.5149], ["O", 0.5231, 0.6242, 0.268], ["O", 0.5537, 0.949, 0.6575], ["O", 0.4248, 0.6295, 0.5129], ["Ca", 0.5944, 0.9685, 0.4848], ["Ca", 0.3626, 0.6409, 0.1543], ["O", 0.1412, 0.9512, 0.4135], ["O", 0.8282, 0.5604, 0.7938], ["Ca", 0.6106, 0.6661, 0.4594], ["O", 0.6797, 0.8281, 0.3841], ["O", 0.4424, 0.5096, 0.0235], ["O", 0.2849, 0.1358, 0.309], ["Si", 0.2237, 0.1531, 0.1904], ["Ca", 0.048, 0.0525, 0.2978], ["Ca", 0.3383, 0.5816, 0.8798], ["O", 0.2396, 0.7427, 0.2645], ["O", 0.8389, 0.6313, 0.4529], ["Si", 0.1256, 0.5558, 0.9956], ["Ca", 0.3781, 0.8729, 0.7365], ["O", 0.0772, 0.4869, 0.1011], ["O", 0.6232, 0.0249, 0.8421], ["Ca", 0.6774, 0.6945, 0.814], ["Ca", 0.9959, 0.9801, 0.5575], ["Ca", 0.4655, 0.1193, 0.3396], ["O", 0.63, 0.7264, 0.0012], ["O", 0.9718, 0.0785, 0.7139], ["O", 0.5879, 0.3221, 0.0754], ["O", 0.9485, 0.2673, 0.0042]]}, "structure_after_r2scan": {"lattice_angstrom": [[12.051, 0.052, 0.195], [0.052, 12.422, -0.158], [0.195, -0.158, 11.889]], "sites_fractional": [["O", 0.1405, 0.6666, 0.474], ["O", 0.4223, 0.2414, 0.8212], ["Si", 0.62, 0.9237, 0.7696], ["O", 0.3059, 0.4849, 0.2671], ["Ca", 0.7959, 0.1716, 0.47], ["Ca", 0.2974, 0.029, 0.4918], ["Ca", 0.2658, 0.3169, 0.7535], ["Ca", 0.9274, 0.8691, 0.8109], ["O", 0.1755, 0.1788, 0.8564], ["Ca", 0.6417, 0.3052, 0.2654], ["O", 0.9868, 0.1509, 0.4363], ["Ca", 0.9936, 0.1935, 0.8304], ["Ca", 0.0411, 0.3056, 0.5389], ["O", 0.7674, 0.6812, 0.1489], ["O", 0.3108, 0.7156, 0.7959], ["Ca", 0.1366, 0.5609, 0.2934], ["Ca", 0.5439, 0.8156, 0.2492], ["O", 0.4368, 0.9418, 0.3689], ["O", 0.2065, 0.6349, 0.0301], ["Ca", 0.5421, 0.901, 0.9965], ["O", 0.3379, 0.9621, 0.8652], ["Ca", 0.2995, 0.9165, 0.2398], ["Si", 0.7288, 0.4806, 0.8593], ["Ca", 0.979, 0.6257, 0.5569], ["O", 0.7993, 0.9966, 0.5278], ["O", 0.6074, 0.5362, 0.8398], ["Ca", 0.1468, 0.7449, 0.7097], ["Ca", 0.2432, 0.5255, 0.5784], ["O", 0.3789, 0.4582, 0.716], ["O", 0.8053, 0.3979, 0.2317], ["O", 0.4561, 0.1388, 0.5276], ["O", 0.461, 0.3212, 0.3392], ["O", 0.6316, 0.7073, 0.6302], ["Ca", 0.1167, 0.2961, 0.0328], ["O", 0.9618, 0.7994, 0.6296], ["O", 0.5945, 0.4736, 0.4915], ["O", 0.6934, 0.8865, 0.1338], ["O", 0.4111, 0.8313, 0.1045], ["O", 0.9972, 0.6734, 0.2197], ["Ca", 0.8409, 0.7454, 0.3022], ["Ca", 0.9659, 0.3181, 0.2998], ["Ca", 0.7791, 0.8131, 0.5648], ["Ca", 0.293, 0.7665, 0.4585], ["Ca", 0.2767, 0.8171, 0.9536], ["O", 0.8521, 0.8047, 0.9825], ["O", 0.9353, 0.9087, 0.3046], ["O", 0.2472, 0.9033, 0.6252], ["O", 0.2557, 0.3326, 0.5505], ["Ca", 0.4078, 0.3749, 0.1462], ["O", 0.7664, 0.5, 0.9884], ["Ca", 0.5156, 0.5656, 0.6538], ["Ca", 0.7916, 0.3516, 0.664], ["Ca", 0.5215, 0.3719, 0.9028], ["O", 0.0993, 0.8427, 0.8806], ["O", 0.1139, 0.2184, 0.214], ["O", 0.7103, 0.3504, 0.8468], ["O", 0.9705, 0.3219, 0.7122], ["Ca", 0.2459, 0.3288, 0.3583], ["Ca", 0.7887, 0.0631, 0.7059], ["O", 0.0962, 0.5684, 0.688], ["Ca", 0.5336, 0.1392, 0.7094], ["Ca", 0.7668, 0.9749, 0.2872], ["Ca", 0.0809, 0.7908, 0.343], ["O", 0.1718, 0.4454, 0.9169], ["O", 0.083, 0.4168, 0.3933], ["O", 0.8576, 0.3451, 0.4825], ["Ca", 0.7727, 0.3198, 0.0306], ["O", 0.7483, 0.8814, 0.7485], ["O", 0.2049, 0.0345, 0.1318], ["O", 0.3022, 0.2277, 0.0999], ["Ca", 0.8948, 0.5382, 0.1258], ["Ca", 0.6062, 0.5746, 0.0784], ["O", 0.5484, 0.8308, 0.8268], ["O", 0.0064, 0.584, 0.9711], ["Ca", 0.3338, 0.128, 0.9349], ["O", 0.698, 0.1986, 0.6355], ["O", 0.6663, 0.1294, 0.3319], ["Si", 0.7446, 0.7789, 0.063], ["Ca", 0.169, 0.9941, 0.7869], ["Ca", 0.9979, 0.4793, 0.8085], ["Ca", 0.0225, 0.7526, 0.0412], ["Ca", 0.4522, 0.5157, 0.3708], ["Ca", 0.7704, 0.4782, 0.4131], ["Ca", 0.4533, 0.3212, 0.5382], ["O", 0.5284, 0.635, 0.2563], ["O", 0.5589, 0.9567, 0.6556], ["O", 0.4031, 0.6322, 0.5143], ["Ca", 0.5936, 0.9895, 0.4799], ["Ca", 0.3542, 0.6436, 0.1571], ["O", 0.1621, 0.9451, 0.3974], ["O", 0.8159, 0.5255, 0.7651], ["Ca", 0.6104, 0.6752, 0.454], ["O", 0.675, 0.8387, 0.3848], ["O", 0.4339, 0.5083, 0.0229], ["O", 0.289, 0.1385, 0.3064], ["Si", 0.2306, 0.1521, 0.1854], ["Ca", 0.0551, 0.0478, 0.2959], ["Ca", 0.3283, 0.5582, 0.8739], ["O", 0.2495, 0.7474, 0.2745], ["O", 0.818, 0.6473, 0.4532], ["Si", 0.1226, 0.5327, 0.0145], ["Ca", 0.4007, 0.8491, 0.7162], ["O", 0.0882, 0.4634, 0.1249], ["O", 0.6255, 0.0331, 0.8469], ["Ca", 0.6875, 0.7028, 0.8057], ["Ca", 0.9925, 0.9752, 0.54], ["Ca", 0.4718, 0.137, 0.338], ["O", 0.6394, 0.7363, 0.9935], ["O", 0.974, 0.0325, 0.7351], ["O", 0.5869, 0.3294, 0.0923], ["O", 0.944, 0.2689, 0.994]]}, "run_times": ["r²SCAN and HSE06 on the channel's crystal in our DFT code (8 atoms): 8 s on 16 vCPUs (Intel Xeon).", "melt, quench and vibrations of the glass with PET-MAD, 6 runs (111 atoms): 1,901 to 1,991 s each on 4 vCPUs (AMD EPYC).", "r²SCAN relaxation of the glass in our DFT code, 6 runs (111 atoms): 88 to 778 s each on 16 vCPUs (AMD EPYC, Intel Xeon).", "levels of the glass in our DFT code, once with HSE06 and twice with dielectric-dependent PBE0, 6 runs (111 atoms): 280 to 540 s each on 16 vCPUs (AMD EPYC, Intel Xeon).", "melt and quench of the insulator on the channel with PET-MAD, 10 runs (285 atoms): 1,334 to 2,200 s each on 16 vCPUs (AMD EPYC).", "r²SCAN relaxation of the stack in our DFT code, 10 runs (381 atoms): 243 to 805 s each on 16 vCPUs (Intel Xeon)."]}